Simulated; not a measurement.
{"formula": "ScAuZn", "space_group": "P-62m", "property": "optical response and colour of a metal", "method": {"name": "r²SCAN", "program": "dft", "known_error": "In our tests on 21 metals, its reflectance near 633 nm missed the measured one by 4 percentage points in the median, but by 19 to 28 in copper, TiN and AuAl₂, and in an earlier test by 38 in VN."}, "notes": ["The spectrum is that of independent particles, without local fields or spin–orbit coupling. The free electrons' damping isn't calculated, but taken as 0.1 eV. The transitions between bands are smeared by 0.1 eV, and their lifetimes, which would smooth peaks and dips, are left out.", "A reflectance is a flat surface's at normal incidence, and the colour is that of its mirror reflection in daylight. They and ε are means over polarisations. The film is free-standing and has that mean ε, and the sunlight is AM1.5G. The sphere is far smaller than the wavelength, and a value for a range is a mean over photon energy.", "r²SCAN puts the filled d bands of Au too high, so any transitions from them begin too low, in a true metal by some tenths of an eV.", "The lowest plasmon is taken as the first energy at which ε₁ rises through zero with an ε₂ under 2, or under 5 if that zero is sharp. The strongest peak of energy loss can lie far higher. Over 8 eV ε₁ often grazes zero, so the plasmon can be many eV wide, and another zero could have counted. Its energy hasn't been tested against measurement."], "caution": "The crystal's structure or ground state is in some doubt; see the notes after the results.", "structure": {"cell": {"a": 7.301, "c": 3.519}, "sites": [["Sc", "3f", 0.3987, 0, 0], ["Au", "1a", 0, 0, 0], ["Au", "2d", "1/3", "2/3", 0.5], ["Zn", "3g", 0.7294, 0, 0.5]], "relaxed_in": "r²SCAN", "starting_structure": "a calculated one from the Open Quantum Materials Database"}, "values": {"unscreened_plasma_energy_of_free_electrons_eV": 3.91, "least_unscreened_plasma_energy_over_polarisations_eV": 3.02, "polarisation_of_plasmon_and_onset": "along c", "lowest_plasmon_eV": 12.21, "interband_onset_eV": null, "reflectance_percent": {"450 nm": 51, "550 nm": 61, "633 nm": 65, "650 nm": 63}, "permittivity_at_633_nm": {"ε1": -8.3, "ε2": 28}, "interband_ε2": {"0.5 eV": 53, "0.75 eV": 46, "1 eV": 28, "1.25 eV": 23, "1.5 eV": 22, "2 eV": 25, "3 eV": 10, "5 eV": 7.7}, "plasmonic_quality_−ε1/ε2_at_633_nm": 0.3, "colour_CIELAB": {"L*": 82, "a*": 1, "b*": 8, "C*": 8}, "sunlight_absorbed_by_an_opaque_piece_percent": 39, "daylight_through_a_10_nm_film_percent": 24, "width_of_hyperbolic_range_eV": 0.0, "absorption_of_a_small_sphere_in_water_um2_per_um3": {"400 to 700 nm": 19, "700 to 1350 nm": 5.4}, "mean_interband_ε2_from_800_to_2500_nm": 33}, "ground_state": {"method": "r²SCAN", "program": "dft", "energy_above_hull_meV_per_atom": 0, "magnetic_order": "none"}, "notes_on_the_results": {"notes": ["The free electrons' plasma energy is 3.91 eV (3.0 across c and 5.3 along c). The plasmon is given for light polarised along c, where the crystal conducts best. That polarisation's ε₁ first rises through zero at 3.66 eV, but with an ε₂ of 8.3 that is too damped to count as a plasmon. The lowest zero that is sharp, or has little loss, is the plasmon at 12.21 eV.", "Up to 8 eV, the mean ε₂ of the transitions between bands has a local peak of 30 at 1.8 eV. For light polarised along c, the ε₂ of the transitions between bands is already over 1 at 0.3 eV, the lowest energy that is looked at, so no onset is given. A clear window, in which it stays under 1 just above the plasmon, is looked for only where the plasmon lies under 5 eV.", "At 633 nm, depending on the polarisation, it reflects 66% across c and 61% along c, a contrast of 6 points by the unrounded values.", "The absorption of a small sphere of it in water has no strong, clear peak between 0.5 and 5 eV, but rises to 66 μm² per μm³ by 5 eV. The sphere's plasmon needs ε₁ near −3.5 and a small ε₂.", "From 1.27 eV to 1.85 eV, ε₁ is negative for one polarisation and positive for another, and that is the widest of several such stretches. But to count as hyperbolic it has to be larger in size than ε₂ in both, and no such range is 0.05 eV wide. Within that stretch it comes nearest at 1.44 eV, where ε is 8.1 + 24i across c and −11 + 16i along c.", "The remaining notes are on the crystal's structure and ground state.", "Spin–orbit coupling takes the ground state's density of states at the Fermi level from 0.78 to 0.62 per eV per atom. So large a change may come from a sharp peak, and is then unreliable."]}, "run_times": {"this_property": ["r²SCAN single point with independent-particle optics (9 atoms, 432 k-points, 129 bands, k·p interpolation between the k-points): 82 s on 4 vCPUs (AMD EPYC)."]}}